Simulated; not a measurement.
{"formula": "Ba16Re6O37", "space_group": "C2/m", "property": "electric field gradients and quadrupole couplings", "method": {"name": "r²SCAN", "program": "dft", "known_error": "In our tests on 74 crystals, 83 quadrupole couplings of various elements lay typically 10% from the measured ones, and within 25% four times in five, though small ones can be far off."}, "notes": ["The gradients are for atoms at rest. Vzz is the tensor's principal value of largest size. A coupling is the size of eQVzz/h, for the isotope's tabulated quadrupole moment Q (Stone, IAEA, INDC(NDS)-0833, 2021). A site's number counts its element's sites in the structure's order. The gradients are calculated with harder PAW data than usual, which can change the gradients at elements other than Re by about a tenth.", "Spin–orbit coupling is left out, which can move the gradients at and beside Re. In our tests it moved some heavy elements' by next to nothing, and Bi's in Bi₂Se₃ by over half.", "The remaining notes are on the crystal's structure and ground state.", "The gap in r²SCAN is typically 20 to 30% too narrow, by our tests."], "caution": "Some of these results are doubtful; see the notes after them.", "structure": {"cell": {"a": 20.68, "b": 5.887, "c": 15.692, "beta": 93.76}, "sites": [["Ba", "2a", 0, 0, 0], ["Ba", "2c", 0, 0, 0.5], ["Ba", "4i", 0.0929, 0, 0.2988], ["Ba", "4i", 0.1816, 0, 0.5439], ["Ba", "4i", 0.2321, 0, 0.8984], ["Ba", "4i", 0.2683, 0, 0.298], ["Ba", "4i", 0.3943, 0, 0.103], ["Ba", "4i", 0.4173, 0, 0.8546], ["Ba", "4i", 0.4578, 0, 0.3619], ["Re", "4i", 0.0797, 0, 0.7637], ["Re", "4i", 0.1731, 0, 0.1069], ["Re", "4i", 0.3589, 0, 0.5747], ["O", "2b", 0, 0.5, 0], ["O", "4i", 0.071, 0, 0.6413], ["O", "4i", 0.0845, 0, 0.1286], ["O", "4i", 0.0904, 0, 0.8812], ["O", "4i", 0.2622, 0, 0.0956], ["O", "4i", 0.3409, 0, 0.4534], ["O", "4i", 0.3932, 0, 0.6842], ["O", "8j", 0.0159, 0.2285, 0.7646], ["O", "8j", 0.0789, 0.2705, 0.4456], ["O", "8j", 0.1432, 0.2273, 0.7586], ["O", "8j", 0.1601, 0.2324, 0.028], ["O", "8j", 0.1851, 0.2229, 0.1948], ["O", "8j", 0.2026, 0.2745, 0.4099]], "relaxed_in": "r²SCAN", "starting_structure": "a calculated one from the Materials Project"}, "values": {"sites": {"Ba1": {"Vzz_1e21_V_per_m2": -10.8, "asymmetry": 0.52, "isotope": "137Ba", "quadrupole_coupling_size_MHz": 61.4, "highest_NQR_line_MHz": 32.1}, "Ba2": {"Vzz_1e21_V_per_m2": -18.0, "asymmetry": 0.05, "isotope": "137Ba", "quadrupole_coupling_size_MHz": 103, "highest_NQR_line_MHz": 51.3}, "Ba3": {"Vzz_1e21_V_per_m2": 8.29, "asymmetry": 0.85, "isotope": "137Ba", "quadrupole_coupling_size_MHz": 47.3, "highest_NQR_line_MHz": 26.3}, "Ba4": {"Vzz_1e21_V_per_m2": 9.42, "asymmetry": 0.31, "isotope": "137Ba", "quadrupole_coupling_size_MHz": 53.8, "highest_NQR_line_MHz": 27.3}, "Ba5": {"Vzz_1e21_V_per_m2": 4.4, "asymmetry": 0.71, "isotope": "137Ba", "quadrupole_coupling_size_MHz": 25.1, "highest_NQR_line_MHz": 13.6}, "Ba6": {"Vzz_1e21_V_per_m2": 5.64, "asymmetry": 0.4, "isotope": "137Ba", "quadrupole_coupling_size_MHz": 32.2, "highest_NQR_line_MHz": 16.5}, "Ba7": {"Vzz_1e21_V_per_m2": -6.63, "asymmetry": 0.32, "isotope": "137Ba", "quadrupole_coupling_size_MHz": 37.8, "highest_NQR_line_MHz": 19.2}, "Ba8": {"Vzz_1e21_V_per_m2": -12.0, "asymmetry": 0.22, "isotope": "137Ba", "quadrupole_coupling_size_MHz": 68.6, "highest_NQR_line_MHz": 34.6}, "Ba9": {"Vzz_1e21_V_per_m2": 9.2, "asymmetry": 0.91, "isotope": "137Ba", "quadrupole_coupling_size_MHz": 52.5, "highest_NQR_line_MHz": 29.7}, "Re1": {"Vzz_1e21_V_per_m2": 2.56, "asymmetry": 0.31, "Vzz_axis": "along a", "isotope": "187Re", "quadrupole_coupling_size_MHz": 120, "highest_NQR_line_MHz": 35.4}, "Re2": {"Vzz_1e21_V_per_m2": 3.06, "asymmetry": 0.81, "Vzz_axis": "at 50° to its shortest bond (to O)", "isotope": "187Re", "quadrupole_coupling_size_MHz": 144, "highest_NQR_line_MHz": 39.2}, "Re3": {"Vzz_1e21_V_per_m2": -6.84, "asymmetry": 0.29, "Vzz_axis": "at 18° to its shortest bond (to O)", "isotope": "187Re", "quadrupole_coupling_size_MHz": 321, "highest_NQR_line_MHz": 94.7}, "O1": {"Vzz_1e21_V_per_m2": 1.35, "asymmetry": 0.87, "isotope": "17O", "quadrupole_coupling_size_MHz": 0.838, "highest_NQR_line_MHz": 0.227}, "O2": {"Vzz_1e21_V_per_m2": -1.21, "asymmetry": 0.78, "isotope": "17O", "quadrupole_coupling_size_MHz": 0.748, "highest_NQR_line_MHz": 0.205}, "O3": {"Vzz_1e21_V_per_m2": -1.2, "asymmetry": 0.94, "isotope": "17O", "quadrupole_coupling_size_MHz": 0.742, "highest_NQR_line_MHz": 0.198}, "O4": {"Vzz_1e21_V_per_m2": -0.6, "asymmetry": 0.23, "isotope": "17O", "quadrupole_coupling_size_MHz": 0.373, "highest_NQR_line_MHz": 0.111}, "O5": {"Vzz_1e21_V_per_m2": 0.6, "asymmetry": 0.31, "isotope": "17O", "quadrupole_coupling_size_MHz": 0.373, "highest_NQR_line_MHz": 0.11}, "O6": {"Vzz_1e21_V_per_m2": 2.34, "asymmetry": 0.76, "isotope": "17O", "quadrupole_coupling_size_MHz": 1.45, "highest_NQR_line_MHz": 0.399}, "O7": {"Vzz_1e21_V_per_m2": -2.2, "asymmetry": 0.61, "isotope": "17O", "quadrupole_coupling_size_MHz": 1.36, "highest_NQR_line_MHz": 0.384}, "O8": {"Vzz_1e21_V_per_m2": 1.3, "asymmetry": 0.63, "isotope": "17O", "quadrupole_coupling_size_MHz": 0.807, "highest_NQR_line_MHz": 0.227}, "O9": {"Vzz_1e21_V_per_m2": -2.88, "asymmetry": 0.21, "isotope": "17O", "quadrupole_coupling_size_MHz": 1.78, "highest_NQR_line_MHz": 0.531}, "O10": {"Vzz_1e21_V_per_m2": 0.91, "asymmetry": 0.86, "isotope": "17O", "quadrupole_coupling_size_MHz": 0.564, "highest_NQR_line_MHz": 0.153}, "O11": {"Vzz_1e21_V_per_m2": 0.72, "asymmetry": 0.88, "isotope": "17O", "quadrupole_coupling_size_MHz": 0.447, "highest_NQR_line_MHz": 0.121}, "O12": {"Vzz_1e21_V_per_m2": 1.51, "asymmetry": 0.27, "isotope": "17O", "quadrupole_coupling_size_MHz": 0.936, "highest_NQR_line_MHz": 0.277}, "O13": {"Vzz_1e21_V_per_m2": 0.73, "asymmetry": 0.72, "isotope": "17O", "quadrupole_coupling_size_MHz": 0.45, "highest_NQR_line_MHz": 0.125}}}, "ground_state": {"method": "r²SCAN", "program": "dft", "energy_above_hull_meV_per_atom": 0, "magnetic_order": "none"}, "notes_on_the_results": {"notes": ["By Löwdin's projections, Re1's d orbitals hold 4.49 electrons, and dxy + dx²−y² − (dxz + dyz)/2 − dz² is +0.01, with z along the axis of Vzz; Re2's d orbitals hold 4.51 electrons, and dxy + dx²−y² − (dxz + dyz)/2 − dz² is 0.00, with z along the axis of Vzz; Re3's d orbitals hold 4.48 electrons, and dxy + dx²−y² − (dxz + dyz)/2 − dz² is −0.03, with z along the axis of Vzz. These counts move charge from anions to cations, so they compare only between sites with like neighbours, and to about 0.03 electron. A positive imbalance makes Vzz more positive, but uneven p orbitals, which aren't counted, often outweigh it.", "Where the asymmetry is near 1, Vzz's sign and axis say little."]}, "run_times": {"this_property": ["r²SCAN single point with electric field gradients (59 atoms, 60 k-points, 800 eV cutoff): 3.0 min on 16 vCPUs (AMD EPYC).", "r²SCAN single point (59 atoms, 60 k-points): 69 s on 16 vCPUs (AMD EPYC).", "Together these used 67 vCPU-minutes."]}}